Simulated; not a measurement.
{"step": "Ni(Me-amd)* + H* → Ni* + HMe-amd*", "abbreviations": {"HMe-amd": "N,N'-dimethylacetamidine, C4H10N2", "Me-amd": "N,N'-dimethylacetamidinate, C4H9N2"}, "face": "NiSi(010)", "about": "Part of a network of reactions for the thermal atomic layer deposition of NiSi on itself. The slab was cut from the crystal at rev-vdW-DF2's lattice (a = 5.156, b = 3.364, c = 5.600 Å), and is 6.7 Å thick, with its lowest 40% of atoms held and Ni and Si outermost. In rev-vdW-DF2 its surface energy is 16% above that of the lowest face that was tried, (111), at chemical potentials midway between those of the film's equilibria with its two neighbouring solids. In rev-vdW-DF2's tests of this slab with Cl, CO and an adatom, a finer k-mesh than the energies' moved an energy of adsorption by up to 0.01 eV (0.9%), a wider cell (where the site was the same) by 0.05 eV (3.9%), and more held layers by 0.03 eV (2.3%), where the percentages are of those energies' mean size. Large adsorbates in the wide cell also shift the top atoms sideways, by up to 0.5 Å, which those tests don't cover. ", "method": "Plane-wave PAW DFT in our DFT code. rev-vdW-DF2 made the structures and vibrations, from starts that learned potentials proposed, and r²SCAN+rVV10, optB88-vdW and RPBE are single points on those structures. optB88-vdW is close kin to rev-vdW-DF2, so their agreement shows little, and RPBE has no dispersion, so it binds large fragments too weakly. A star marks what is adsorbed. Each fragment is alone in its cell on a clean face, where a film that grows is crowded and rough. Energies are electronic, with no zero-point energy unless they say so. The slab is Ni40Si40, with its lowest 32 atoms held, in a cell of 1.16 nm² by 25 Å, with a dipole correction. Its k-mesh is 2×2 shifted for structures and 3×3 shifted for energies, which are extrapolated from a Gaussian smearing of 0.2 eV. Each energy had a search for lower electronic states. rev-vdW-DF2's also tested for a magnet, and the other methods have spin only where it found one. Wavenumbers are with the slab held still, so by the reduced mass the stretch of a bond to one of its atoms is too low, by up to about half where that atom is much the lighter. Reactants and products are each at their lowest found, and apart, from runs that aren't among those timed here. Atoms count as bonded within 1.22 times the sum of their covalent radii plus 0.1 Å, and hollows of different stacking aren't told apart.", "search": "The learned potential PET-MAD began 32 scans, and refined the lowest, which it also tried at 24 other places. Another learned potential climbed from 32 copies of the lowest tops. DFT tried 2 of the lowest paths, and a lower one may exist. Moves between sites and conformers are taken to be faster than the step. One calculator jumped between all these structures, which is the likely cause of any warning on its trajectory's energy.", "known_errors": ["Against 15 barriers of small molecules on Ru, Rh, Ir and NiAl, derived from measurements (three are those of functionals that match molecular beams, one of them RPBE), the mean absolute error was 0.41 eV (46% of the mean size) in rev-vdW-DF2, 0.50 (55%) in r²SCAN+rVV10, 0.35 (39%) in optB88-vdW and 0.16 (18%) in RPBE. On average rev-vdW-DF2 put the 7 from the gas 0.56 eV (77%) too low, the 5 splittings on the surface 0.29 eV (31%) too low and the 3 recombinations 0.28 eV (22%) too high. In rev-vdW-DF2, 29 differences between them of over 0.2 eV (0.87 on average) were 58% off, and 86% had the right sign. So rev-vdW-DF2 missed our pass mark (0.2 eV and 25%, with differences under 50% off and 85% right in sign). RPBE met it. Trends between faces are barely tested. No measured case had a halogen, a precursor or a large ligand, or was on Mo or a silicide.", "In all 26 whole reactions that were checked against tabulated enthalpies (of metal halides, carbonyls and RuO₄), all four methods put the way from the gaseous precursor to the film too far uphill, by a mean 1.6 to 1.9 eV a molecule (47% to 57% of the mean size). Their spread doesn't show this error, and how it's shared among the steps is unknown.", "A random 162 steps were searched again on PET-MAD alone, about three times as hard and from another seed. In rev-vdW-DF2 its top was over 0.1 eV lower (about 14% of a typical barrier) in 24, and that much higher in 11. Only 10 of the lower ones were converged saddles that lead to the products, and those were at most 0.5 eV lower.", "As a test of the program alone, VASP made r²SCAN+rVV10 single points on the same structures for 1099 steps of smaller fragments without spin. Its barriers differed from our DFT code's by a mean 0.004 eV (0.6% of their mean size), and by at most 0.03."], "outcome": "The top is a saddle that was converged on DFT's forces, with a negative curvature along its mode. DFT relaxations from its two sides gave the structures before and after it. Those could stop at 0.05 eV/Å, so either may be a shelf and no true minimum. It's the highest point of a path of several stages, not all of which DFT followed.", "top_above_the_reactants_eV": {"rev-vdW-DF2": 1.23, "r²SCAN+rVV10": 1.42, "optB88-vdW": 1.3, "RPBE": 1.1, "range": "0.32 eV, 25% of their mean size (0.19 eV without RPBE)"}, "reaction_energy_eV": {"rev-vdW-DF2": 0.24, "r²SCAN+rVV10": 0.34, "optB88-vdW": 0.25, "RPBE": 0.36, "range": "0.12 eV, 40% of their mean size (0.10 eV without RPBE)", "signs": "agree"}, "rates": {"about": "By transition-state theory, at kT/h over the highest in free energy of the top and the two sides, with no tunnelling, diffusion or count of equivalent paths. Where two fragments meet, a constant is per site, and is to be multiplied by both coverages. The adsorbate's atoms vibrate harmonically on a rigid slab, with imaginary modes and those under 50 cm⁻¹ raised to that, which understates the entropy of what is loosely bound.", "°C": [200, 300, 400], "forward": {"rev-vdW-DF2_zero_point_change_to_the_top_eV": -0.07, "rev-vdW-DF2_prefactor_over_the_top_at_300_°C_per_s": "1.5e+13", "log10_rate_constant_per_s": {"rev-vdW-DF2": [0.8, 3.0, 4.5], "r²SCAN+rVV10": [-1.2, 1.4, 3.2], "optB88-vdW": [0.1, 2.4, 4.1], "RPBE": [2.2, 4.2, 5.5], "range": [3.4, 2.8, 2.3], "range_without_RPBE": [2.0, 1.6, 1.3]}}, "backward": {"rev-vdW-DF2_zero_point_change_to_the_top_eV": -0.18, "rev-vdW-DF2_prefactor_over_the_top_at_300_°C_per_s": "4.7e+13", "log10_rate_constant_per_s": {"rev-vdW-DF2": [4.9, 6.5, 7.6], "r²SCAN+rVV10": [4.0, 5.7, 7.0], "optB88-vdW": [4.3, 6.0, 7.3], "RPBE": [7.6, 8.7, 9.5], "range": [3.6, 3.0, 2.5], "range_without_RPBE": [0.9, 0.8, 0.6]}}}, "in_rev-vdW-DF2": {"apart": {"Ni(Me-amd)*": "Ni to 4 Ni and 3 Si; N to 1 Si; N to 1 Ni", "H*": "H to 1 Si", "Ni*": "Ni to 4 Ni and 3 Si", "HMe-amd*": "N to 1 Si; C to 1 Si; N to 1 Ni"}, "along_the_path": {"before": {"eV_against_the_top_on_the_structures_mesh": -0.95, "parting_Ni1–N12_Å": 1.98, "forming_N12–H17_Å": 2.79, "bonded": "Ni to 4 Ni and 4 Si; N to 1 Si; H to 2 Ni"}, "top": {"eV_against_the_top_on_the_structures_mesh": 0.0, "parting_Ni1–N12_Å": 2.03, "forming_N12–H17_Å": 1.39, "bonded": "Ni to 4 Ni and 3 Si; N to 1 Si; H to 1 Ni"}, "after": {"eV_against_the_top_on_the_structures_mesh": -0.36, "parting_Ni1–N12_Å": 2.09, "forming_N12–H17_Å": 1.05, "bonded": "Ni to 4 Ni and 3 Si; N to 1 Si"}}, "at_the_top": {"bonds_to_the_slab_Å": {"Ni1–Si(s)": [2.2, 2.23, 2.44], "Ni1–Ni(s)": [2.41, 2.61, 2.62, 2.72], "N6–Si(s)": [1.86], "H17–Ni(s)": [1.73]}, "own_bonds_Å": {"C2–N6": 1.47, "N6–C7": 1.34, "C7–C8": 1.5, "Ni1–N12": 2.03, "C7–N12": 1.34, "N12–C13": 1.46, "Ni1–H17": 1.76}, "bader_charge_e": -0.55, "bader_charges_e": {"Ni1": -0.12, "C2": 0.31, "N6": -1.38, "C7": 1.0, "C8": 0.02, "N12": -1.08, "C13": 0.33}, "work_function_eV": {"clean": 5.01, "with_it": 3.46}, "d_band_centre_of_the_bonded_atoms_when_clean_eV": -2.02, "largest_move_of_a_slab_atom_Å": 0.27, "wavenumbers_cm-1": "960i 50 81 101 140 161 167 196 210 214 226 249 258 275 340 364 416 515 567 606 802 830 949 1001 1022 1030 1085 1097 1115 1145 1157 1347 1363 1376 1411 1412 1429 1433 1441 1448 1459 1506 2920 2921 2944 2987 2990 2998 3011 3029 3063", "structure_Å": "Ni1 0.00 0.00 0.53; C2 -0.33 -4.35 2.51; H3 0.03 -5.08 1.77; H4 0.29 -4.47 3.41; H5 -1.38 -4.57 2.74; N6 -0.17 -3.00 1.93; C7 -0.14 -1.97 2.79; C8 -0.56 -2.18 4.22; H9 0.30 -2.51 4.84; H10 -0.95 -1.26 4.65; H11 -1.33 -2.95 4.29; N12 0.26 -0.75 2.40; C13 0.54 0.29 3.39; H14 1.24 1.00 2.92; H15 1.01 -0.11 4.30; H16 -0.37 0.85 3.65; H17 1.23 -0.90 1.41; Si(s) 1.06 0.18 -1.65; Ni(s) -0.52 -1.49 -1.54; Ni(s) -1.13 1.09 -1.57; Si(s) 0.20 2.17 0.09; Si(s) -2.07 -0.52 0.00; Ni(s) 1.90 -1.33 -0.11; Ni(s) 2.37 1.16 -0.11; Si(s) 0.34 -2.94 0.14"}}, "run_times": ["a search for a fragment's poses with the learned potential PET-MAD (96 atoms): 1,004 s on 16 vCPUs (AMD EPYC).", "a search for a step's saddles with the learned potential PET-MAD (97 atoms): 2,082 s on 16 vCPUs (AMD EPYC).", "rev-vdW-DF2 search for a saddle and its ends in our DFT code, with the learned potential PET-MAD choosing the steps, 2 runs (97 atoms): 626 to 782 s each on 16 vCPUs (AMD EPYC, Intel Xeon).", "rev-vdW-DF2 relaxation of a slab in our DFT code (80 atoms): 40 s on 16 vCPUs (Intel Xeon).", "rev-vdW-DF2 single point on a slab in our DFT code, with a search for lower electronic states, 3 runs (80 to 97 atoms): 38 to 545 s each on 16 vCPUs (AMD EPYC, Intel Xeon).", "r²SCAN+rVV10 single point on a slab in our DFT code, with a search for lower electronic states, 2 runs (80 to 97 atoms): 262 to 477 s each on 16 vCPUs (Intel Xeon).", "optB88-vdW single point on a slab in our DFT code, with a search for lower electronic states, 2 runs (80 to 97 atoms): 35 to 403 s each on 16 vCPUs (AMD EPYC, Intel Xeon).", "RPBE single point on a slab in our DFT code, with a search for lower electronic states, 2 runs (80 to 97 atoms): 28 to 53 s each on 16 vCPUs (AMD EPYC).", "searches for saddles and their ends with a learned potential, and not DFT (97 atoms): 16 s on one shared H100.", "rev-vdW-DF2 force constants of an adsorbate by finite differences in our DFT code, 3 runs (97 atoms): 523 to 733 s each on 16 vCPUs (AMD EPYC, Intel Xeon)."]}